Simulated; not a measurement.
{"formula": "Sr2(C2HO4)2(C2O4)·2H2O", "space_group": "P2_1/c", "property": "orbital make-up of the electronic states", "method": {"name": "r²SCAN+rVV10, with Löwdin's projections of the states", "program": "our DFT code", "known_error": "In our tests on 61 crystals, our DFT code and VASP agreed within 0.05 eV on a centre and 1 point on a share nine times in ten, but another choice of orbitals often changes a share by 10 to 60% of itself, and typically moves a centre by 0.1 eV, or by 0.3 for an early metal's d and 0.7 for a metal's p."}, "notes": ["Our DFT code projects the states on free atoms' orbitals, made orthogonal by Löwdin's method, and our own script averages over energy, so counts and shares are approximate.", "A shell's centre is the mean energy of the middle 80% of its filled states, over all its element's atoms, and its marks are the means around their 10% and 90% points. Its count includes its share of the bonds, so a formally empty shell has one too.", "Energies are from the valence-band top, and states are counted down to −12 eV. A shell may have gaps between its marks, so its centre is a mean and needn't be a level. Weight in a distant band can pull a mark far out, and the centre too.", "The shares of the highest filled and the lowest empty state are means over any states that are degenerate with them. Those within 0.3 eV can differ, since a flatter band nearby can outweigh that state.", "The rest of the states lies in shells that aren't named, such as most elements' outer s, or in no orbital, as between the atoms. Most metals' empty p shells aren't projected on, so their neighbours' counts and shares take in part of that weight.", "The empty d shell of Sr is projected on for the shares, and not for the counts.", "The d shell of Sr is wide enough to take in part of the neighbours' states, so its weight in the filled states can be too high.", "The remaining notes are on the crystal's structure and ground state.", "The gap in r²SCAN+rVV10 is typically 20 to 30% too narrow, by our tests."], "caution": "Some of these results are doubtful; see the notes after them.", "structure": {"cell": {"a": 5.711, "b": 16.817, "c": 7.912, "beta": 127.99}, "sites": [["Sr", "4e", 0.1476, 0.0818, 0.3795], ["H", "4e", 0.1712, 0.6037, 0.8697], ["H", "4e", 0.2438, 0.5695, 0.7167], ["H", "4e", 0.3508, 0.7463, 0.3559], ["C", "4e", 0.0599, 0.2381, 0.633], ["C", "4e", 0.3192, 0.2212, 0.1531], ["C", "4e", 0.4905, 0.518, 0.5859], ["O", "4e", 0.01, 0.1671, 0.5785], ["O", "4e", 0.0754, 0.7182, 0.3232], ["O", "4e", 0.2565, 0.5554, 0.5166], ["O", "4e", 0.2846, 0.5635, 0.8575], ["O", "4e", 0.2925, 0.0073, 0.7209], ["O", "4e", 0.3733, 0.1508, 0.1956], ["O", "4e", 0.4661, 0.2291, 0.6219]], "relaxed_in": "r²SCAN+rVV10", "starting_structure": "a measured one, of the deuterated compound, from the Crystallography Open Database"}, "values": {"filled_shells": {"H 1s": {"electrons_per_atom": 0.4, "centre_eV": -7.25, "lower_mark_eV": -10.1, "upper_mark_eV": -3.5}, "C 2p": {"electrons_per_atom": 1.8, "centre_eV": -6.21, "lower_mark_eV": -10.5, "upper_mark_eV": -2.9}, "O 2p": {"electrons_per_atom": 4.7, "centre_eV": -3.48, "lower_mark_eV": -7.3, "upper_mark_eV": -0.7}}, "shares_within_0.3_eV_of_the_valence_band_top_percent": {"O 2p": 84, "C 2p": 7, "Sr 4d": 2, "H 1s": 1, "the rest": 6}, "shares_within_0.3_eV_of_the_conduction_band_bottom_percent": {"C 2p": 48, "O 2p": 47, "the rest": 4}, "shares_of_the_highest_filled_state_percent": {"O 2p": 80, "C 2p": 10, "Sr 4d": 2, "H 1s": 1, "the rest": 8}, "shares_of_the_lowest_empty_state_percent": {"C 2p": 48, "O 2p": 47, "the rest": 4}}, "ground_state": {"method": "r²SCAN+rVV10", "program": "our DFT code", "energy_above_hull_meV_per_atom": 53, "magnetic_order": "none"}, "notes_on_the_results": {"notes": ["What a shell has below the lowest energy that is counted, as in the 2s bands of N, O and F, is left out, so its count can be short. That limit may run through a band here, so the marks and centres of H 1s and C 2p may depend on it."]}, "run_times": {"this_property": ["Our DFT code, r²SCAN+rVV10 single point with density of states, 2 runs (56 atoms, 60 k-points, 360-point k-mesh for the density of states): 2.4 to 3.3 min each on 16 vCPUs.", "Of these, the runs added for the analysis of the shells (methods run: r²SCAN+rVV10) used 39 vCPU-minutes.", "Of these, the runs added for the analysis of the band edges (methods run: r²SCAN+rVV10) used 53 vCPU-minutes.", "A calculation may also rest on runs that weren't added for it."]}}